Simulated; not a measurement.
{"formula": "CrFe4Ga", "space_group": "Imma", "property": "relaxed structure and formation energy", "method": {"name": "r²SCAN", "program": "dft", "known_error": "On magnetic metals in our tests, it missed measured formation enthalpies by 0.08 eV per atom and volumes by 2% on average. Its competing phases and elements may have used any of our builds. Put on one zero, their energies agreed within 0.13 meV per atom in nine of ten, but about one magnetic run in fifty ended in another state."}, "notes": ["A learned potential took the relaxation's first steps, and DFT finished it. No distortion of lower symmetry was looked for, except any that an order of spins or orbitals brings, so the crystal may be unstable against one.", "The hull is built from a list of measured and predicted phases of these elements, in the same method. Most of those were relaxed by a learned potential and then loosely by DFT, which in a few left the potential's cell as it was.", "In our tests the cohesive energies of 22 transition metals missed by 0.4 eV per atom on average, and a compound carries its elements' errors in proportion.", "The states at the Fermi level are averaged over about 0.1 eV.", "A label such as Fe1 counts that element's sites, in the structure's order.", "Our list of phases has no other structure of this formula, so none was compared.", "r²SCAN puts the magnetic metals Cr, Fe and Co too low in energy beside many of their compounds, so one that has been made can seem unstable, most of all where that element is among its competing phases. In our tests, the formation energies of CoSb, Co₂P, Zr₂Co, HfCo₂, FeGe, FeSi and Cr₃Si lay about 0.1 to 0.2 eV per atom above measured ones, but those of Pt's alloys with Cr or Fe (CrPt₃, FePt, FePt₃ and Fe₃Pt) lay about as far below.", "r²SCAN can give a metal moments that are too large, or that the real one lacks, and can choose the wrong order."], "values": {"formation_energy_eV_per_atom": 0.044, "energy_above_hull_meV_per_atom": 131, "cohesive_energy_eV_per_atom": 4.12, "band_gap_eV": 0.0, "states_at_fermi_level_per_eV_per_atom": 0.61, "unenhanced_sommerfeld_coefficient_mJ_per_K2_per_mol_of_atoms": 1.44, "density_g_per_cm3": 7.76, "volume_Å3_per_atom": 12.31, "magnetic_order": "ferrimagnetic", "kind_of_order_is_decided_in_this_method": true, "net_moment_μB_per_formula_unit": 7.5, "dimensions_of_bonding": 3, "is_polar": false, "nearest_neighbours_Å": {"Fe–Fe": 2.44, "Cr–Fe": 2.51, "Fe–Ga": 2.54}, "neighbours": {"Cr": "10 Fe at 2.51 to 2.80 Å, 2 Cr at 2.91 Å and 2 Ga at 2.93 Å", "Fe1": "9 Fe (4 at 2.44 to 2.46 and 5 at 2.90 to 2.98 Å), 2 Cr at 2.54 and 2.80 Å and 3 Ga (2 at 2.54 and 1 at 2.61 Å)", "Fe2": "9 Fe (4 at 2.45 to 2.48 and 5 at 2.91 to 2.99 Å), 3 Cr (1 at 2.51 and 2 at 2.57 Å) and 2 Ga at 2.54 and 2.75 Å", "Ga": "10 Fe (6 at 2.54, 2 at 2.61 and 2 at 2.75 Å), 2 Cr at 2.93 Å and 2 Ga at 3.04 Å"}, "lowest_mixture_of_other_formulas": [{"formula": "Fe5Ga", "space_group": "C2/m", "share_of_atoms": 0.5, "formation_energy_eV_per_atom": -0.09, "structure_is_by_analogy": true}, {"formula": "Fe3Ga", "space_group": "Pm-3m", "share_of_atoms": 0.333, "formation_energy_eV_per_atom": -0.126, "structure_is_from": "the Materials Project"}, {"formula": "Cr", "share_of_atoms": 0.167}], "energy_above_that_mixture_meV_per_atom": 131}, "structure": {"cell": {"a": 4.178, "b": 8.493, "c": 8.322}, "sites": [["Cr", "4e", 0, 0.25, 0.1286], ["Fe", "8h", 0, 0.0793, 0.8776], ["Fe", "8h", 0, 0.0739, 0.3714], ["Ga", "4e", 0, 0.25, 0.6174]], "relaxed_in": "r²SCAN", "before_relaxation": {"source": "a calculated one from the Alexandria database", "space_group": "Imma", "cell": {"a": 4.117, "b": 8.396, "c": 8.247}, "sites": [["Cr", "4e", 0, 0.25, 0.1242], ["Fe", "8h", 0, 0.0794, 0.8811], ["Fe", "8h", 0, 0.0802, 0.3683], ["Ga", "4e", 0, 0.25, 0.6192]]}}, "notes_on_the_results": {"notes": ["The formation energy is relative to antiferromagnetic bcc Cr, ferromagnetic bcc Fe and α-Ga."]}, "run_times": {"relaxation_and_ground_state": ["The learned potential PET-OMat, first guess at the structure, which DFT may not use (12 atoms): 9 s on 4 vCPUs (AMD EPYC).", "r²SCAN single point (12 atoms, 81 k-points, spin-polarised): 6.6 min on 4 vCPUs (Intel Xeon).", "r²SCAN relaxation, 3 runs (spin-polarised): from 22 s (12 atoms, 320 k-points, 7 steps) to 1.9 min (12 atoms, 320 k-points, 8 steps) on 16 vCPUs, summing to 2.8 min.", "r²SCAN single point, 18 runs (12 atoms, 288 k-points, light settings): from 29 s to 3.2 min (spin-polarised) on 4 vCPUs, summing to 19 min.", "r²SCAN single point, 59 runs (spin-polarised): from 10 s (24 atoms, 144 k-points, light settings) to 54 s (12 atoms, 288 k-points, light settings) on 16 vCPUs, summing to 24 min.", "r²SCAN single point with band energies (12 atoms, 576 k-points, bands at 231 k-points, spin-polarised): 33 s on 16 vCPUs (Intel Xeon).", "Together these used 8.9 vCPU-hours."]}}